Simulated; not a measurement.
{"formula": "Zr7Ru3", "space_group": "P6_3mc", "property": "electric field gradients and quadrupole couplings", "method": {"name": "r²SCAN", "program": "dft", "known_error": "In our tests on 74 crystals, 83 quadrupole couplings of various elements lay typically 10% from the measured ones, and within 25% four times in five, though small ones can be far off."}, "notes": ["The gradients are for atoms at rest. Vzz is the tensor's principal value of largest size. A coupling is the size of eQVzz/h, for the isotope's tabulated quadrupole moment Q (Stone, IAEA, INDC(NDS)-0833, 2021). A site's number counts its element's sites in the structure's order."], "caution": "Some of these results are doubtful; see the notes after them.", "values": {"sites": {"Zr1": {"Vzz_1e21_V_per_m2": -0.08, "asymmetry": 0.0, "isotope": "91Zr", "quadrupole_coupling_size_MHz": 0.341, "highest_NQR_line_MHz": 0.102}, "Zr2": {"Vzz_1e21_V_per_m2": 6.0, "asymmetry": 0.38, "isotope": "91Zr", "quadrupole_coupling_size_MHz": 25.5, "highest_NQR_line_MHz": 7.46}, "Zr3": {"Vzz_1e21_V_per_m2": -3.61, "asymmetry": 0.6, "isotope": "91Zr", "quadrupole_coupling_size_MHz": 15.4, "highest_NQR_line_MHz": 4.34}, "Ru": {"Vzz_1e21_V_per_m2": 13.2, "asymmetry": 0.8, "Vzz_axis": "at 51° to its shortest bond (to Zr)", "isotope": "101Ru", "quadrupole_coupling_size_MHz": 147, "highest_NQR_line_MHz": 40.2}}}, "structure": {"cell": {"a": 9.11, "c": 5.742}, "sites": [["Zr", "2b", "1/3", "2/3", 0], ["Zr", "6c", 0.1283, 0.8717, 0.2062], ["Zr", "6c", 0.4634, 0.5366, 0.4921], ["Ru", "6c", 0.1887, 0.8113, 0.7456]], "relaxed_in": "r²SCAN", "starting_structure": "a calculated one from the Alexandria database"}, "ground_state": {"method": "r²SCAN", "program": "dft", "energy_above_hull_meV_per_atom": 93, "magnetic_order": "none"}, "notes_on_the_results": {"notes": ["By Löwdin's projections, Ru's d orbitals hold 7.51 electrons, and dxy + dx²−y² − (dxz + dyz)/2 − dz² is −0.02, with z along the axis of Vzz. These counts move charge from anions to cations, so they compare only between sites with like neighbours, and to about 0.03 electron. A positive imbalance makes Vzz more positive, but uneven p orbitals, which aren't counted, often outweigh it.", "At Zr1, Zr2 and Zr3, a coarser mesh of k-points may change the gradient by up to a quarter, or by 0.04 × 10²¹ V/m² where it is small.", "Where the asymmetry is near 1, Vzz's sign and axis say little."]}, "run_times": {"this_property": ["r²SCAN single point with electric field gradients, 2 runs (20 atoms): 37 s (324 k-points) and 41 s (539 k-points) on 16 vCPUs (Intel Xeon).", "r²SCAN single point (20 atoms, 324 k-points): 42 s on 16 vCPUs (Intel Xeon).", "Together these used 32 vCPU-minutes."]}}